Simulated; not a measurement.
{"formula": "ZrSnO4", "space_group": "I4_1/a", "property": "electric field gradients and quadrupole couplings", "method": {"name": "r²SCAN", "program": "dft", "known_error": "In our tests on 74 crystals, 83 quadrupole couplings of various elements lay typically 10% from the measured ones, and within 25% four times in five, though small ones can be far off."}, "notes": ["The gradients are for atoms at rest. Vzz is the tensor's principal value of largest size. A coupling is the size of eQVzz/h, for the isotope's tabulated quadrupole moment Q (Stone, IAEA, INDC(NDS)-0833, 2021).", "Spin–orbit coupling is left out, which can move the gradients at and beside Sn. In our tests it moved some heavy elements' by next to nothing, and Bi's in Bi₂Se₃ by over half.", "The remaining notes are on the crystal's structure and ground state.", "The gap in r²SCAN is typically 20 to 30% too narrow, by our tests."], "caution": "The crystal's structure or ground state is in some doubt; see the notes after the results.", "values": {"sites": {"Zr": {"Vzz_1e21_V_per_m2": 2.91, "asymmetry": 0.0, "isotope": "91Zr", "quadrupole_coupling_size_MHz": 12.4, "highest_NQR_line_MHz": 3.71}, "Sn": {"Vzz_1e21_V_per_m2": 11.4, "asymmetry": 0.0}, "O": {"Vzz_1e21_V_per_m2": 6.17, "asymmetry": 0.31, "Vzz_axis": "towards a neighbouring Sn", "isotope": "17O", "quadrupole_coupling_size_MHz": 3.82, "highest_NQR_line_MHz": 1.13}}}, "structure": {"origin_choice": 2, "cell": {"a": 5.088, "c": 10.625}, "sites": [["Zr", "4a", 0, 0.25, 0.125], ["Sn", "4b", 0, 0.25, 0.625], ["O", "16f", 0.2078, 0.0178, 0.2833]], "relaxed_in": "r²SCAN", "starting_structure": "a calculated one from the Open Quantum Materials Database"}, "ground_state": {"method": "r²SCAN", "program": "dft", "energy_above_hull_meV_per_atom": 82, "magnetic_order": "none"}, "notes_on_the_results": {"notes": ["By Löwdin's projections, O's p orbital along the axis of Vzz holds 1.57 electrons, and the two across it 1.73 each on average. These counts move charge from anions to cations, so they compare only between sites with like neighbours, and to about 0.03 electron. In our tests an imbalance of under 0.2 electron followed the gradient poorly.", "The remaining notes are on the crystal's structure and ground state.", "Another structure of this formula, one from Alexandria in space group Cmmm, lies 41 meV per atom below the crystal."]}, "run_times": {"this_property": ["r²SCAN single point with electric field gradients (12 atoms, 288 k-points): 10 s on 4 vCPUs (AMD EPYC).", "r²SCAN single point (12 atoms, 288 k-points): 13 s on 4 vCPUs (AMD EPYC).", "Together these used 92 vCPU-seconds."]}}